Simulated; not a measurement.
{"formula": "CsRbCdPb", "space_group": "P2_1/m", "property": "band gap", "method": {"name": "HSE06, without phonons or spin–orbit coupling, but for the values that name the coupling", "program": "dft", "known_error": "In our tests on 27 semiconductors to which it gave under 1 eV, HSE06 missed the measured gap by 0.2 eV on average."}, "notes": ["HSE06's band edges were sought on its k-mesh, at points where the ground state's bands lie at or near their edges, and where its own levels pointed to a narrower gap. So a place that symmetry doesn't fix is usually taken from those bands, and is only rough.", "The change that spin–orbit coupling makes to the gap is from HSE06 made self-consistent with it.", "In our tests on 16 gaps under 4 eV, HSE06 with the coupling was 0.2 eV narrower than measured on average, and it can be 1 eV narrower in an ionic crystal.", "Coordinates of k are in the reciprocal axes of the conventional cell."], "structure": {"cell": {"a": 7.163, "b": 6.908, "c": 7.682, "beta": 106.96}, "sites": [["Cs", "2e", 0.4607, 0.25, 0.8231], ["Rb", "2e", 0.8098, 0.25, 0.495], ["Cd", "2a", 0, 0, 0], ["Pb", "2e", 0.2375, 0.25, 0.2692]], "relaxed_in": "r²SCAN", "starting_structure": "a calculated one from the Open Quantum Materials Database"}, "values": {"band_gap_eV": 0.54, "gap_type": "indirect", "valence_top_at": "near k = (0.3, 0, −0.54)", "conduction_bottom_at": "Γ", "least_direct_gap_eV": 0.59, "least_direct_gap_at": "Γ", "band_gap_with_spin_orbit_eV": 0.48, "least_direct_gap_with_spin_orbit_eV": 0.72}, "ground_state": {"method": "r²SCAN", "program": "dft", "energy_above_hull_meV_per_atom": 0, "band_gap_eV": 0.41, "band_gap_with_spin_orbit_eV": 0.36, "magnetic_order": "none"}, "notes_on_the_results": {"notes": ["The coupling changes the ground state's gap by at most a third, and on average narrows its direct gaps by under a third of the least one, so the bands are taken not to be inverted by it."]}, "run_times": {"this_property": ["HSE06 single point with band energies, 3 runs (8 atoms): from 28 s (12 k-points, bands at 7 k-points) to 39 s (40 k-points, bands at 5 k-points) on 16 vCPUs (Intel Xeon), summing to 96 s.", "HSE06+SOC single point with band energies (8 atoms, 3×3×3 k-mesh, bands at 2 k-points): 3.5 min on 32 vCPUs (Intel Xeon).", "Together these used 2.3 vCPU-hours."]}}